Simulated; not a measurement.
{"formula": "Ti3GeO8", "space_group": "C222", "property": "point defect", "of": {"defect": "Ge vacancy"}, "method": {"name": "r²SCAN supercell at one k-point, searched from several starting structures in PBEsol, corrected for its size, and set against HSE06's band edges", "program": "VASP 6.6.1, with our DFT code for the band edges and the permittivity, and pydefect 0.10.1 for the correction", "known_error": "This sort of defect wasn't checked systematically, but donors' levels deeper than 0.1 eV were 0.4 eV from measured ones on average, and anion vacancies' 0.6 eV; formation energies were 0.5 eV off for Schottky and Frenkel pairs, nearly all in halides, and a like calculation of neutral oxygen vacancies was 0.8 eV off."}, "notes": ["Charges from +2 to −4 were calculated, in a supercell of 72 atoms whose images lie 9.6 Å apart. There, at one mean-value k-point, away from Γ, VASP relaxed 58 defect structures with PBEsol, and then, with r²SCAN, the best at each charge that the defect held. A relaxation stops, often at its first step in the second functional, once it is predicted to gain under 4 meV more in the first or 8 meV in the second, and that gain is counted. One that runs out of steps may have up to 50 meV left. The size correction (after Kumagai and Oba) uses a static permittivity of 21 to 34 by axis.", "At a charge of −2 or above, the vacancy's holes can bond the anions around it in many ways. So further starting structures brought those anions together, or moved one towards the empty site. The most promising new structures, if any, were also relaxed in r²SCAN, and count where it finds them clearly lower. A still lower one isn't ruled out.", "The remaining notes are on the crystal's structure and ground state.", "The gap in r²SCAN is typically 20 to 30% too narrow, by our tests."], "caution": "Some of these results are doubtful; see the notes after them.", "values": {"host_band_gap_eV": 3.96, "stable_charges": [2, 1, 0, -4], "further_charges_may_be_stable": true, "transition_levels": [{"charges": "+2/+1", "above_valence_band_eV": 0.6, "below_conduction_band_eV": 3.36}, {"charges": "+1/0", "above_valence_band_eV": 1.02, "below_conduction_band_eV": 2.94}, {"charges": "0/-4", "above_valence_band_eV": 1.68, "below_conduction_band_eV": 2.28}], "formation_energy_with_fermi_level_at_valence_band_top_eV": {"+2": 4.18, "+1": 4.78, "0": 5.8, "-1": 7.69, "-2": 9.82, "-4": 12.53}, "formation_energy_with_fermi_level_in_mid_gap_eV": 4.6, "growth_for_these_energies": {"favours_the_defect": "most", "chemical_potentials_from_elements_at_0_K_eV": {"Ge": -3.25}, "in_equilibrium_with": ["the phases into which the crystal would decompose, in its place", "O₂ gas at 1000 K and 1 bar", "solid GeO₂ from the Materials Project"]}, "opposite_growth": {"chemical_potentials_from_elements_at_0_K_eV": {"Ge": 0.0}, "in_equilibrium_with": ["the phases into which the crystal would decompose, in its place", "elemental Ge"], "adds_to_formation_energy_eV": 3.25}, "unpaired_electrons": {"+2": 0, "+1": 1, "0": 2, "-4": 0}, "capture_of_a_carrier": {"charge_before": 0, "captures": "electron", "zero_phonon_line_eV": 2.08, "relaxation_energy_eV": 1.39, "mean_phonon_energy_meV": 103, "huang_rhys_factor": null, "classical_barrier_to_nonradiative_capture_eV": 0.08, "emission_peak_if_radiative_eV": null, "emission_width_at_300_K_eV": null}}, "structure": {"cell": {"a": 5.296, "b": 9.565, "c": 5.297}, "sites": [["Ti", "2a", 0, 0, 0], ["Ti", "4k", 0.25, 0.25, 0.7498], ["Ge", "2c", 0.5, 0, 0.5], ["O", "4g", 0, 0.2047, 0], ["O", "4h", 0, 0.301, 0.5], ["O", "8l", 0.2472, 0.4593, 0.7456]], "relaxed_in": "r²SCAN", "starting_structure": "a calculated one from the Alexandria database"}, "ground_state": {"method": "r²SCAN", "program": "our DFT code", "energy_above_hull_meV_per_atom": 30, "magnetic_order": "none"}, "notes_on_the_results": {"notes": ["Aligned by the mean electrostatic potential, HSE06's valence-band top lies 0.69 eV below r²SCAN's, and its conduction-band bottom 0.50 eV above r²SCAN's, whose gap is 2.77 eV with the supercell's settings. Unless it is said below, a deep level stays put while those edges move, so its depth changes by that edge's shift.", "The level (0/−4) takes more than one electron at once (negative U), and there the charge −1 lies 0.20 eV higher, −2 lies 0.66 eV higher and −3 lies 0.76 eV higher with its hole self-trapped (and its self-interaction taken out).", "At a charge of −4, its 6 nearest O (at first 1.89 Å away) move by 0.1 to 0.5 Å outwards. At a charge of 0, with two unpaired electrons and 89% of the atoms' spin on two O, its 6 nearest O (at first 1.89 Å away) move by up to 0.4 Å outwards and 0.4 Å inwards, and two O have formed a bond of 1.21 Å. At a charge of +1, with one unpaired electron and 89% of the atoms' spin on three O, one O atom nearby moves 1.9 Å, into the empty site, and then has 2 O at 1.34 to 1.38 Å. At a charge of +2, one O atom nearby moves 2.2 Å, into the empty site, and then has 2 O at 1.33 to 1.36 Å.", "At a charge of −2 it or the atoms near it can rearrange, but the best such structure that was found misses being stable by 0.66 eV where it comes nearest: one O atom nearby moves 1.0 Å, and then has 1 O at 1.45 Å.", "These energies put the crystal 30 meV per atom above its competing phases of other formulas, which is within the functional's error, so it is taken as level with them, which narrows the chemical potentials' range or fixes them.", "At a charge of 0 the defect can capture an electron from the conduction-band bottom, which frees 2.08 eV. The atoms then move, by 3.5 amu^½ Å in mass-weighted distance, and give 1.39 eV to phonons, so the emission peaks at 0.69 eV. Of that relaxation, 0.31 eV is the correction for the cell's size, mostly for the ions' polarisation beyond it. The motion and its forces are only those within the cell. By the forces that set off that motion, the phonons' mean energy is 103 meV, and so the Huang–Rhys factor is 13. That makes the band 0.89 eV wide at half its height in the cold, and 0.91 eV at 300 K. The two states' parabolas cross 0.08 eV up, which is the classical barrier to capture without light. Any error in HSE06's gap passes into these energies. This capture is at the level (0/−1), 1.88 eV above the valence-band top and 2.08 eV below the conduction-band bottom. That isn't among the levels above, since the state at a charge of −1 misses being stable by 0.20 eV where it comes nearest. In that state, with one unpaired electron and 88% of the atoms' spin on two O, its 6 nearest O (at first 1.89 Å away) move by up to 0.4 Å outwards and 0.2 Å inwards, and two O have formed a bond of 1.34 Å. Stiff modes rule the phonons' mean energy, and far softer ones the atoms' motion, so that Huang–Rhys factor can't be trusted. By these energies so much of what the capture frees goes to phonons that it would hardly give light, so its peak and width are only for information. In our tests in GaN, this method's emission peaks were 0.15 to 0.9 eV too low.", "With the Fermi level at the valence-band top, Ti on Ge's site and a distant vacancy of Ti together cost 3.2 eV less, so there this vacancy may turn into such a pair.", "With the Fermi level at the valence-band top, the formation energy is 11.61 eV at a charge of −3. By these runs that charge is never stable.", "O₂ is taken as no richer than at 1000 K and 1 bar, and all else is at 0 K. With the Fermi level less than 0.83 eV below the conduction-band bottom its energy is below zero, so it would form until it had pushed the Fermi level back.", "The size correction reaches 1.6 eV, so the energy at a charge of −4 is less sure. The level (+2/+1) lies inside r²SCAN's own valence band, and would leave the gap if it moved with that edge to HSE06's. By this method, the last hole at a charge of +2 is bound hardly more deeply, if at all, than one that traps itself in the perfect crystal, which gains 0.54 eV with its self-interaction avoided. So it may belong or pass to the host, and that charge may not be stable. Each charge's spin was chosen at a k-point that splits degenerate levels, and in PBEsol unless another came close there, so a higher one may be the true one. Only the nearest neighbours are listed, so longer bonds may be left out. In such a compound of Ti, HSE06's gap may be too wide as well as too narrow, and the levels' depths err with it. The edges' error also passes into the formation energies of charged states, and of those with a shallow or localised carrier."]}, "run_times": {"this_property": ["Our DFT code, r²SCAN single point (12 atoms, 72 k-points): 13 s on 4 vCPUs (Intel Xeon Platinum 8259CL).", "Our DFT code, HSE06 single point with band energies (12 atoms, 90 k-points, bands at 4 k-points): 68 s on 16 vCPUs (AMD EPYC).", "Our DFT code, r²SCAN single point with band energies (12 atoms, 162 k-points, bands at 4 k-points): 10 s on 4 vCPUs (AMD EPYC 9R45).", "Our DFT code, r²SCAN DFPT Γ-point phonons, permittivity and Born charges with their ground state (12 atoms, 5×5×5 k-mesh, further k-points of its own for the field's response): 3.0 min on 4 vCPUs (Intel Xeon Platinum 8488C).", "pydefect, finite-size charge corrections, 58 runs: 2 to 6 s each on 4 vCPUs, summing to 2.5 min.", "Its runs, timed or not, include those on the perfect crystal, and any on an element, but not those behind its hull of competing phases."]}}